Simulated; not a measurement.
{"formula": "Sc4Ti2Ge3N3", "space_group": "C2/c", "property": "band gap", "method": {"name": "HSE06, without phonons or spin–orbit coupling", "program": "dft", "known_error": "In our tests HSE06 closed several narrow gaps, of up to 0.3 eV, and an optical one of 0.75 eV. A zero can also be false where the real crystal has a lower symmetry."}, "notes": ["The calculation keeps the crystal's symmetry, so it could miss a gap that needs orbitals or charges to order, or atoms to pair."], "values": {"band_gap_eV": 0.0}, "structure": {"cell": {"a": 9.542, "b": 5.52, "c": 13.528, "beta": 103.62}, "sites": [["Sc", "8f", 0.1149, 0.0795, 0.0939], ["Sc", "8f", 0.2167, 0.0852, 0.4061], ["Ti", "8f", 0.0579, 0.4157, 0.9201], ["Ge", "4e", 0, 0.8664, 0.25], ["Ge", "8f", 0.1417, 0.4423, 0.2492], ["N", "4c", 0.25, 0.25, 0], ["N", "8f", 0.0814, 0.2555, 0.4999]], "relaxed_in": "r²SCAN", "starting_structure": "a calculated one from the Open Quantum Materials Database"}, "ground_state": {"method": "r²SCAN", "program": "dft", "energy_above_hull_meV_per_atom": 66, "band_gap_eV": 0.0, "magnetic_order": "none"}, "run_times": {"this_property": ["HSE06 single point with band energies (24 atoms, 50 k-points, bands at 9 k-points): 52 s on 16 vCPUs (AMD EPYC).", "HSE06 single point (24 atoms, 50 k-points): 77 s on 16 vCPUs (Intel Xeon).", "Together these used 34 vCPU-minutes."]}}